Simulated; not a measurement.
{"formula": "YSnTe", "space_group": "P4/nmm", "property": "relaxed structure and formation energy", "method": {"name": "r²SCAN+rVV10", "program": "dft"}, "notes": ["A learned potential took the relaxation's first steps, and DFT finished it. No distortion of lower symmetry was looked for, except any that an order of spins or orbitals brings, so the crystal may be unstable against one.", "The values with spin–orbit coupling rest on a further run, with no atom moved. All the others leave it out.", "The hull is built from a list of measured and predicted phases of these elements, in the same method. Most of those were relaxed by a learned potential and then loosely by DFT, which in a few left the potential's cell as it was.", "In our tests the cohesive energies of 22 transition metals missed by 0.4 eV per atom on average, and a compound carries its elements' errors in proportion.", "The states at the Fermi level are averaged over about 0.1 eV.", "The formation energy is relative to hcp Y (ferromagnetic in r²SCAN+rVV10, unlike the real metal; the moments lower that metal by about 40 meV per Y atom), grey Sn and trigonal Te.", "Our list of phases has no other structure of this formula, so none was compared."], "values": {"formation_energy_eV_per_atom": -1.148, "energy_above_hull_meV_per_atom": 22, "cohesive_energy_eV_per_atom": 4.59, "band_gap_eV": 0.0, "states_at_fermi_level_per_eV_per_atom": 0.46, "unenhanced_sommerfeld_coefficient_mJ_per_K2_per_mol_of_atoms": 1.09, "density_g_per_cm3": 6.66, "volume_Å3_per_atom": 27.87, "magnetic_order": "none", "formation_energy_with_spin_orbit_eV_per_atom": -1.146, "band_gap_with_spin_orbit_eV": 0.0, "states_at_fermi_level_with_spin_orbit_per_eV_per_atom": 0.47, "dimensions_of_bonding": 3, "is_polar": false, "nearest_neighbours_Å": {"Sn–Sn": 2.96, "Y–Te": 3.11}, "neighbours": {"Y": "5 Te (4 at 3.11 and 1 at 3.26 Å) and 4 Sn at 3.38 Å", "Sn": "4 Sn at 2.96 Å and 4 Y at 3.38 Å", "Te": "5 Y (4 at 3.11 and 1 at 3.26 Å) [TeY₅ square pyramid]"}, "lowest_mixture_of_other_formulas": [{"formula": "Y2Te3", "space_group": "Fddd", "share_of_atoms": 0.556, "formation_energy_eV_per_atom": -1.685, "structure_is_from": "the Materials Project"}, {"formula": "YSn3", "space_group": "Cmcm", "share_of_atoms": 0.444, "formation_energy_eV_per_atom": -0.525, "structure_is_by_analogy": true}], "energy_above_that_mixture_meV_per_atom": 22}, "structure": {"origin_choice": 2, "cell": {"a": 4.193, "c": 9.513}, "sites": [["Y", "2c", 0.25, 0.25, 0.2792], ["Sn", "2a", 0.75, 0.25, 0], ["Te", "2c", 0.25, 0.25, 0.6222]], "relaxed_in": "r²SCAN+rVV10", "before_relaxation": {"source": "a calculated one from the Alexandria database", "space_group": "P4/nmm", "origin_choice": 2, "cell": {"a": 4.236, "c": 9.478}, "sites": [["Y", "2c", 0.25, 0.25, 0.2788], ["Sn", "2a", 0.75, 0.25, 0], ["Te", "2c", 0.25, 0.25, 0.6234]]}}, "notes_on_the_results": {"notes": ["Through its 5 Te, Y shares edges with 8 Y, and corners with 4 Y (Y–Te–Y 145°). That count leaves out Sn.", "The relaxed crystal is itself among the listed phases, one from Alexandria.", "No lower state came from starting with parallel or opposed spins."], "on_the_method": {"known_error": "On compounds with a large volume per atom in our tests, it missed measured formation enthalpies by 0.06 eV per atom and volumes by 1.7% on average. Its competing phases and elements may have used any of our builds. Put on one zero, their energies agreed within 0.13 meV per atom in nine of ten, but about one magnetic run in fifty ended in another state."}}, "run_times": {"relaxation_and_ground_state": ["The learned potential PET-MAD, first guess at the structure, which DFT may not use (6 atoms): 11 s on 4 vCPUs (AMD EPYC).", "r²SCAN+rVV10 single point, 10 runs: from 7 s (6 atoms, 196 k-points, light settings) to 20 s (12 atoms, 98 k-points, spin-polarised, light settings) on 4 vCPUs (AMD EPYC), summing to 1.8 min.", "r²SCAN+rVV10 single point, 2 runs (12 atoms, spin-polarised, light settings): 8 s (100 k-points) and 12 s (108 k-points) on 16 vCPUs (AMD EPYC).", "r²SCAN+rVV10 relaxation (6 atoms, 256 k-points, 6 steps): 16 s on 4 vCPUs (AMD EPYC).", "r²SCAN+rVV10 single point with band energies (6 atoms, 256 k-points, bands at 144 k-points): 7 s on 16 vCPUs (AMD EPYC).", "r²SCAN+rVV10 single point with density of states (6 atoms, 147 k-points, 1,176-point k-mesh for the density of states): 10 s on 4 vCPUs (AMD EPYC).", "r²SCAN+rVV10+SOC single point with density of states (6 atoms, 147 k-points, 1,176-point k-mesh for the density of states): 23 s on 16 vCPUs (AMD EPYC).", "Together these used 23 vCPU-minutes."]}}